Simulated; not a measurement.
{"formula": "Tl2Te3", "space_group": "C2/c", "property": "large polarons", "method": {"name": "r²SCAN+rVV10, by Fröhlich's model and Feynman's solution of it, from the band masses, the Born charges and the vibrations at Γ, with the response to a field in r²SCAN", "program": "dft", "known_error": "In our tests on six simple semiconductors and halides, the electrons' coupling lay within 20% of the value that follows from measurements in five (listed by Devreese, arXiv:cond-mat/0004497) and was half of it in CuCl (whose measured phonon we took from memory), and holes, edges of d or f bands and compounds of Pb, Bi or Po weren't tested."}, "notes": ["Spin–orbit coupling is left out. Where an edge is made of the levels of Tl or Te, other than s levels, it can change that carrier's mass severalfold, and the other values change with the mass.", "Masses are in electron masses, at the polar phonons' energy from each band edge, and α is the Fröhlich coupling. The model leaves out short-range forces, which can trap a carrier whatever its α.", "Here k is in the reciprocal vectors of the cell that is given.", "The remaining notes are on the crystal's structure and ground state.", "Without spin–orbit coupling, a narrow gap in r²SCAN+rVV10 of a compound of Sb, Te, Hg or Tl can be too wide as well as too narrow.", "With spin–orbit coupling a gap in r²SCAN+rVV10 is usually too narrow, so it needn't be nearer the real one than the gap without."], "caution": "Some of these results are doubtful; see the notes after them.", "structure": {"cell": {"a": 13.274, "b": 6.563, "c": 7.997, "beta": 106.7}, "sites": [["Tl", "8f", 0.107, 0.1559, 0.4493], ["Te", "4e", 0, 0.6389, 0.25], ["Te", "8f", 0.1822, 0.3557, 0.0786]], "relaxed_in": "r²SCAN+rVV10", "starting_structure": "a calculated one from the Materials Project"}, "values": {"electron_frohlich_coupling": null, "electron_polaron_binding_meV": null, "electron_polaron_mass_m_e": null, "hole_frohlich_coupling": null, "hole_polaron_binding_meV": null, "hole_polaron_mass_m_e": null, "mean_longitudinal_polar_phonon_meV": null}, "ground_state": {"method": "r²SCAN+rVV10", "program": "dft", "energy_above_hull_meV_per_atom": 0, "magnetic_order": "none"}, "notes_on_the_results": {"notes": ["A polar vibration is so soft that the coupling depends on small errors in the forces. The lowest polar one lies at 21 cm⁻¹, and its kinetic energy is 61% Tl and 39% Te. Adding (2.5 meV)² to the square of each vibration's energy changes the coupling by more than our limit of 8%.", "ε∞ is 17.74 and ε₀ is 65.5, and 1/ε∞ − 1/ε₀, as a mean over directions, is 0.0401. The longitudinal polar modes that screen most lie between 5 and 15 meV. One mean stands for them only roughly. Of all this, only ε∞ counts as a value.", "Electrons, at a point near k = (0.92, 0, −0.21): the conductivity mass is 0.21, and α uses ⟨√m⟩² = 0.24. Summed over the polar modes, α is 0.74, and with a mean phonon of 10 meV the length √(ħ/2mω) is 40.5 Å. The polaron is bound by 7.2 meV, and its mass is 0.24. With the band's anisotropy, the coupling is taken to add to the polaron's mass as α = 0.94 would in a round band. By direction and band, the masses run from about 0.11 to 0.81 or more, so one mass stands for them only roughly. Another valley at a point near k = (0.26, 0.01, 0.17), 0.14 eV further from the gap, is left out. None of these numbers for the electrons counts as a value, since they rest on that soft vibration.", "Holes, at a point near k = (0.17, 0.03, 0.13): the conductivity mass is 0.25, and α uses ⟨√m⟩² = 0.41. Summed over the polar modes, α is 1.03, and with a mean phonon of 10 meV the length √(ħ/2mω) is 30.8 Å. The polaron is bound by 10.2 meV, and its mass is 0.34. With the band's anisotropy, the coupling is taken to add to the polaron's mass as α = 1.67 would in a round band. By direction and band, the masses run from about 0.088 to 2.1 or more, so one mass stands for them only roughly. None of these numbers for the holes counts as a value, since they rest on that soft vibration, and since in r²SCAN+rVV10 another valley at a point near k = (0.35, 0.31, −0.33), or a flat stretch of the band, lies within 0.05 eV of their edge, and the model leaves that out.", "With so narrow a calculated gap, ε∞ and a light band's mass can be far off, and the polarons' values with them.", "The remaining notes are on the crystal's structure and ground state.", "Only estimates put some other structures of this formula higher, so one may still be lower. They rest partly on a stored DFT result in the DFT code's r²SCAN, shifted by a fit to the scale of the DFT code's r²SCAN+rVV10, and partly on a structure that a learned potential relaxed, and DFT didn't."]}, "run_times": {"this_property": ["r²SCAN+rVV10 finite-difference Γ-point phonons with their ground state, 2 runs (10 atoms): 83 s (72 k-points) and 4.0 min (300 k-points) on 16 vCPUs (AMD EPYC).", "r²SCAN DFPT permittivity and Born charges with their ground state (10 atoms, 72 k-points, 6×6×6 k-mesh for the density and further k-points of its own for the field's response): 2.2 min on 16 vCPUs (AMD EPYC).", "r²SCAN+rVV10 single point with band energies, 4 runs (10 atoms, 72 k-points): from 7 s (bands at 30 k-points) to 94 s (bands at 393 k-points) on 16 vCPUs, summing to 2.0 min.", "r²SCAN+rVV10 single point with band energies, 6 runs (10 atoms, 72 k-points): from 10 s (bands at 1 k-point) to 25 s (bands at 15 k-points) on 4 vCPUs, summing to 1.9 min.", "Together these used 2.7 vCPU-hours."]}}